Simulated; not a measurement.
{"formula": "YFe4P12", "space_group": "Im-3", "property": "relaxed structure and formation energy", "method": {"name": "r²SCAN", "program": "dft", "known_error": "On compounds other than oxides and halides in our tests, it missed measured formation enthalpies by 0.06 eV per atom and volumes by 1.6% on average. Its competing phases and elements may have used any of our builds. Put on one zero, their energies agreed within 0.13 meV per atom in nine of ten, but about one magnetic run in fifty ended in another state."}, "notes": ["A learned potential took the relaxation's first steps, and DFT finished it. No distortion of lower symmetry was looked for, except any that an order of spins or orbitals brings, so the crystal may be unstable against one.", "The hull is built from a list of measured and predicted phases of these elements, in the same method. Most of those were relaxed by a learned potential and then loosely by DFT, which in a few left the potential's cell as it was.", "In our tests the cohesive energies of 22 transition metals missed by 0.4 eV per atom on average, and a compound carries its elements' errors in proportion.", "The states at the Fermi level are averaged over about 0.1 eV.", "Our list of phases has no other structure of this formula, so none was compared.", "r²SCAN puts the magnetic metals Cr, Fe and Co too low in energy beside many of their compounds, so one that has been made can seem unstable, most of all where that element is among its competing phases. In our tests, the formation energies of CoSb, Co₂P, Zr₂Co, HfCo₂, FeGe, FeSi and Cr₃Si lay about 0.1 to 0.2 eV per atom above measured ones, but those of Pt's alloys with Cr or Fe (CrPt₃, FePt, FePt₃ and Fe₃Pt) lay about as far below."], "structure": {"cell": {"a": 7.757}, "sites": [["Y", "2a", 0, 0, 0], ["Fe", "8c", 0.25, 0.25, 0.25], ["P", "24g", 0, 0.1499, 0.3521]], "relaxed_in": "r²SCAN", "before_relaxation": {"source": "a calculated one from the Materials Cloud three-dimensional crystals database, as copied in the data set Massive Atomic Diversity", "space_group": "Im-3", "cell": {"a": 7.703}, "sites": [["Y", "2a", 0, 0, 0], ["Fe", "8c", 0.25, 0.25, 0.25], ["P", "24g", 0, 0.1519, 0.3517]]}}, "values": {"formation_energy_eV_per_atom": -0.536, "energy_above_hull_meV_per_atom": 31, "cohesive_energy_eV_per_atom": 4.27, "band_gap_eV": 0.0, "states_at_fermi_level_per_eV_per_atom": 0.37, "unenhanced_sommerfeld_coefficient_mJ_per_K2_per_mol_of_atoms": 0.88, "density_g_per_cm3": 4.87, "volume_Å3_per_atom": 13.73, "magnetic_order": "none", "dimensions_of_bonding": 3, "is_polar": false, "nearest_neighbours_Å": {"Fe–P": 2.23, "Y–P": 2.97}, "neighbours": {"Y": "12 P at 2.97 Å [distorted YP₁₂ icosahedron]", "Fe": "6 P at 2.23 Å [FeP₆ octahedron, angles 83 to 97°]", "P": "2 Fe at 2.23 Å, 2 P at 2.29 and 2.33 Å and 1 Y at 2.97 Å"}, "shortest_distances_of_other_pairs_Å": {"Y–Fe": 3.36, "Fe–Fe": 3.88}, "lowest_mixture_of_other_formulas": [{"formula": "FeP2", "space_group": "Pnnm", "share_of_atoms": 0.441, "formation_energy_eV_per_atom": -0.433, "structure_is_from": "the Materials Project"}, {"formula": "FeP4", "space_group": "C2/c", "share_of_atoms": 0.441, "formation_energy_eV_per_atom": -0.353, "structure_is_from": "the Materials Project"}, {"formula": "YP", "space_group": "Fm-3m", "share_of_atoms": 0.118, "formation_energy_eV_per_atom": -1.872, "structure_is_from": "the Materials Project"}], "energy_above_that_mixture_meV_per_atom": 31}, "measured": ["Measured: Sommerfeld coefficient 1.59 mJ/(K²·mol of atoms) (filled skutterudite).", "Measured: Sommerfeld coefficient 1.6 mJ/(K²·mol of atoms) (filled skutterudite).", "Measured: band gap 0 eV (filled skutterudite, a metal, no gap)."], "notes_on_the_results": {"notes": ["Through its 12 P, Y shares faces with 8 Fe. Through its 6 P, Fe shares faces with 2 Y, and corners with 6 Fe (Fe–P–Fe 120°).", "The formation energy is relative to hcp Y (ferromagnetic in r²SCAN, unlike the real metal; the moments lower that metal by about 40 meV per Y atom), ferromagnetic bcc Fe and black P (measured enthalpies usually start from red P or else from white P, which lies higher).", "The relaxed crystal is itself among the listed phases, one built by analogy with a form of TbFe₄P₁₂.", "No lower state came from starting with parallel or opposed spins. The first, coarse run had moments, which died in the relaxation."]}, "run_times": {"relaxation_and_ground_state": ["r²SCAN single point, 7 runs (17 atoms): from 9 s (6×6×6 k-mesh, light settings) to 19 s (6×6×6 k-mesh, spin-polarised, light settings) on 4 vCPUs (AMD EPYC), summing to 99 s.", "r²SCAN single point (34 atoms, 54 k-points, spin-polarised, light settings): 27 s on 16 vCPUs (AMD EPYC).", "r²SCAN relaxation, 2 runs (17 atoms, 6×6×6 k-mesh, spin-polarised, 5 steps): 10 to 11 s each on 16 vCPUs (Intel Xeon).", "r²SCAN single point, 2 runs (spin-polarised, light settings): 14 s (34 atoms, 54 k-points) and 37 s (17 atoms, 5×5×5 k-mesh) on 16 vCPUs (AMD EPYC).", "r²SCAN single point with band energies (17 atoms, 6×6×6 k-mesh, bands at 57 k-points): 9 s on 16 vCPUs (AMD EPYC).", "Together these used 35 vCPU-minutes."]}}